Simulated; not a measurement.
{"formula": "SnGe2Te3", "space_group": "P-3m1", "property": "refractive index and optical absorption", "method": {"name": "r²SCAN+rVV10 by independent particles, moved to HSE06's gap, without excitons, local fields, phonons or spin–orbit coupling", "program": "dft"}, "caution": "Some of these results are doubtful; see the notes after them.", "values": {"refractive_index_at_589_nm": null, "onset_of_direct_absorption_at_1_per_μm_eV": null}, "structure": {"cell": {"a": 4.282, "c": 10.522}, "sites": [["Sn", "1a", 0, 0, 0], ["Ge", "2d", "1/3", "2/3", 0.3409], ["Te", "1b", 0, 0, 0.5], ["Te", "2d", "1/3", "2/3", 0.8185]], "relaxed_in": "r²SCAN+rVV10", "starting_structure": "a calculated one from the Open Quantum Materials Database"}, "ground_state": {"method": "r²SCAN+rVV10", "program": "dft", "energy_above_hull_meV_per_atom": 36, "magnetic_order": "none"}, "notes_on_the_results": {"notes": ["The unshifted direct gap is under 0.15 eV. The dipoles grow as one over that gap, and a shift doesn't shrink them, so the absorption near the edge can be far too high. So none of the figures in these notes is given as a value.", "Optical spectrum by independent particles, in the DFT code with r²SCAN+rVV10, without excitons, local fields, phonons or spin–orbit coupling. Every transition is moved up by 0.24 eV, which makes the least direct gap 0.31 eV, as in HSE06. That is also its band gap, to within 0.02 eV.", "The transition across r²SCAN+rVV10's least direct gap, at A, is allowed: its Kane energy 2|p|²/m is 12.17 eV, as a mean over polarisations (18 across c and 0.00 along c). That is summed over the 2 transitions within about 0.03 eV of the lowest.", "Averaged over polarisations, absorption reaches 1 per μm (10⁴ cm⁻¹) at 0.37 eV, which is 0.07 eV above the band gap of 0.30 eV, and 10 per μm at 0.70 eV. At 589 nm (2.10 eV) it is 155 per μm.", "The polarisations' onsets lie close together: their spread, from where one reaches 1 per μm to where all do, is 0.06 eV.", "Up to 7 eV, the mean ε₂, smoothed by 0.1 eV, has a peak of 121 at 1.7 eV.", "With the ions held, the mean permittivity is 66.15 in the static limit, for a long-wave index of 8.13 and a birefringence of 0.041. At 589 nm the mean refractive index is 2.97 (2.98 across c and 2.94 along c), with a birefringence of 0.042. That photon's energy lies above the direct gap, so the index there is the real part of a complex one, and can change fast with the wavelength. The mean index doesn't rise from 656 nm to 486, where it is 5.20 and 2.88, so it has no Abbe number.", "Sunlight (AM1.5G) offers 69.0 mA/cm² above the band gap of 0.30 eV, of which a film 500 nm thick on a mirror, with no reflection at its front, absorbs 67.9. With only the radiative loss of a perfect absorber with that gap, the film's efficiency would be 4.8%.", "The shift exceeds the gap that it corrects, so the strength of the absorption near the edge is uncertain.", "The remaining notes are on the crystal's structure and ground state.", "In r²SCAN+rVV10, a gap as narrow as this crystal's is often half the real one, or less."], "on_the_method": {"known_error": "Our tests don't cover a spectrum that fails its checks."}}, "run_times": {"this_property": ["HSE06 single point with band energies, 4 runs (6 atoms, 144 k-points): from 27 s (bands at 3 k-points) to 31 s (bands at 9 k-points) on 16 vCPUs (AMD EPYC), summing to 1.9 min.", "r²SCAN+rVV10 single point with independent-particle optics (6 atoms, 243 k-points, 76 bands, k·p interpolation between the k-points): 29 s on 4 vCPUs (AMD EPYC).", "r²SCAN+rVV10 single point with independent-particle optics (6 atoms, 243 k-points, 1 k-point for the optics, 9 empty bands): 11 s on 4 vCPUs (AMD EPYC).", "Together these used 34 vCPU-minutes."]}}